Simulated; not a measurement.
{"series": "Selective deposition: a layer of each inhibitor on Mo(110), with half a layer of O in threefold hollows (2×1)", "what_changes": "the inhibitor", "about": "These values are gathered from the members' own records, and the series may have further members that aren't given here. A pair of members is compared in the methods that have both. The methods disagree on it if two put it in opposite orders, each by more than any stated margin, and it's otherwise too close to tell if one is within that margin. Signs are counted likewise. A percentage is null where the mean size is within the margin. Agreement between methods doesn't show that they're right.", "quantities": [{"quantity": "the energy of adding the first molecule, in eV", "methods_and_checks": ["Plane-wave PAW DFT on slabs in the DFT code, with no zero-point terms. Learned potentials proposed the packings, r²SCAN+rVV10 relaxed them, and any other method is a single point on those. Each energy is that of its own equation, and the full layer is by our own criterion. A lower packing may exist. This method's transition states missed our check against measurements: r²SCAN+rVV10 put 18 of 19, mostly of small molecules on silicon and metals, lower against the gas than experiments do, and was off by 0.38 eV on average (76% of their mean size, or 3.7 decades in a rate at 250 °C), and rev-vdW-DF2 by 0.30 eV (59%). A second check judged r²SCAN+rVV10's mean errors by pass marks that we fixed beforehand. Its measurements are mostly of small molecules, and its desorptions mostly of weakly bound ones, near 200 K. The 55 free-energy barriers to desorption from metals were 22% off, mostly too high, which passes, but is no better than guessing one value for all (rev-vdW-DF2 was 30% off, mostly too low, and misses). Without Au and Ag r²SCAN+rVV10's error is 32%, which would miss. The 31 on bare oxides and graphite were 18% off, which passes (rev-vdW-DF2 was 29% off, and misses). The 20 prefactors of desorption were 1.5 decades off, mostly too high, which only just passes, but is no better than guessing one value for all. The 16 free-energy barriers to a first reaction on metals were 26% off, mostly too low, which misses (rev-vdW-DF2 was 26% off, mostly too low, and misses). The 14 free-energy barriers to a layer's decomposition on metals were 51% off, mostly too high, which misses, and is no better than guessing one value for all (rev-vdW-DF2 was 50% off, and misses). The worst was four times too high, in a perfect layer that left its fragments no free site, and 3 more layers gave no value. The 10 chances that a precursor reacts at a collision were 4.2 decades off, too high in 8, which misses, and is no better than guessing one value for all (rev-vdW-DF2 was 4.0 decades off, too high in 8, and misses). About half of those references are our estimates from the dose that saturates a face, whereas the calculation is for its best site. The 12 chances that H₂ or CH₄ reacts at a collision with a metal were 1.6 decades off, too high in 12, which passes (rev-vdW-DF2 was 1.0 decades off, too high in 10, and passes). The 43 full layers' densities were 27% off, which misses. On metals the outcome was right for 42 of 43 molecules that react on heating, and 18 of 27 that leave whole, which misses. Another 5 of its slowest cases hadn't ended. No rate was checked for a precursor of Mo, Ru or Hf, on a native oxide, or for any precursor on a layer. The agreement is also counted without RPBE, for lack of a dispersion term. These are calculated steps on ideal slabs, and no forecast of whether or where a film grows, even where the methods agree. A rule that we built on such steps called 22 of 50 published cases of selective deposition rightly (44%), where always saying “no selectivity” gets 25."], "members": [{"member": "BuSH [butanethiol]", "note": "BuSH → C₄H₉S* + ½ H₂ (scission of its S–H bond on the face's metal atoms), up to 5.0 per nm².", "r²SCAN+rVV10": -2.23, "rev-vdW-DF2": -2.04, "optB88-vdW": -2.07, "RPBE": -0.76}, {"member": "SiMe₃(NMe₂) [(dimethylamino)trimethylsilane]", "note": "SiMe₃(NMe₂) → SiC₃H₉* + C₂H₆N*, up to 1.1 per nm². Its own record lists a doubt.", "r²SCAN+rVV10": -2.2, "rev-vdW-DF2": -1.95, "optB88-vdW": -2.1, "RPBE": -0.08}, {"member": "aniline", "note": "aniline → C₆H₆N* + ½ H₂ (scission of its N–H bond at the face's O), up to 3.9 per nm².", "r²SCAN+rVV10": -1.37, "rev-vdW-DF2": -1.21, "optB88-vdW": -1.28, "RPBE": 0.36}], "agreement": {"margin": 0.03, "all methods but RPBE": {"on_each_member's_sign": {"agree": 3, "disagree": 0}, "on_each_pair's_order": {"agree": 2, "disagree": 0, "too_close_to_tell": 1}}, "all methods": {"on_each_member's_sign": {"agree": 2, "disagree": 1}, "on_each_pair's_order": {"agree": 2, "disagree": 0, "too_close_to_tell": 1}}, "rev-vdW-DF2 against r²SCAN+rVV10": {"on_each_member's_sign": {"agree": 3, "disagree": 0}, "on_each_pair's_order": {"agree": 2, "disagree": 0, "too_close_to_tell": 1}, "mean_difference": 0.2, "mean_absolute_difference_as_percent_of_the_mean_size": 10.3, "mean_absolute_difference_in_changes_between_members_as_percent_of_their_mean_size": 10.5}, "optB88-vdW against r²SCAN+rVV10": {"on_each_member's_sign": {"agree": 3, "disagree": 0}, "on_each_pair's_order": {"agree": 2, "disagree": 0, "too_close_to_tell": 1}, "mean_difference": 0.117, "mean_absolute_difference_as_percent_of_the_mean_size": 6.0, "mean_absolute_difference_in_changes_between_members_as_percent_of_their_mean_size": 8.1}, "RPBE against r²SCAN+rVV10": {"on_each_member's_sign": {"agree": 2, "disagree": 1}, "on_each_pair's_order": {"agree": 2, "disagree": 0, "too_close_to_tell": 1}, "mean_difference": 1.77, "mean_absolute_difference_as_percent_of_the_mean_size": 91.7, "mean_absolute_difference_in_changes_between_members_as_percent_of_their_mean_size": 75.6}}}, {"quantity": "the mean energy of adding a molecule, up to the full layer, in eV", "methods_and_checks": ["Plane-wave PAW DFT on slabs in the DFT code, with no zero-point terms. Learned potentials proposed the packings, r²SCAN+rVV10 relaxed them, and any other method is a single point on those. Each energy is that of its own equation, and the full layer is by our own criterion. A lower packing may exist. This method's transition states missed our check against measurements: r²SCAN+rVV10 put 18 of 19, mostly of small molecules on silicon and metals, lower against the gas than experiments do, and was off by 0.38 eV on average (76% of their mean size, or 3.7 decades in a rate at 250 °C), and rev-vdW-DF2 by 0.30 eV (59%). A second check judged r²SCAN+rVV10's mean errors by pass marks that we fixed beforehand. Its measurements are mostly of small molecules, and its desorptions mostly of weakly bound ones, near 200 K. The 55 free-energy barriers to desorption from metals were 22% off, mostly too high, which passes, but is no better than guessing one value for all (rev-vdW-DF2 was 30% off, mostly too low, and misses). Without Au and Ag r²SCAN+rVV10's error is 32%, which would miss. The 31 on bare oxides and graphite were 18% off, which passes (rev-vdW-DF2 was 29% off, and misses). The 20 prefactors of desorption were 1.5 decades off, mostly too high, which only just passes, but is no better than guessing one value for all. The 16 free-energy barriers to a first reaction on metals were 26% off, mostly too low, which misses (rev-vdW-DF2 was 26% off, mostly too low, and misses). The 14 free-energy barriers to a layer's decomposition on metals were 51% off, mostly too high, which misses, and is no better than guessing one value for all (rev-vdW-DF2 was 50% off, and misses). The worst was four times too high, in a perfect layer that left its fragments no free site, and 3 more layers gave no value. The 10 chances that a precursor reacts at a collision were 4.2 decades off, too high in 8, which misses, and is no better than guessing one value for all (rev-vdW-DF2 was 4.0 decades off, too high in 8, and misses). About half of those references are our estimates from the dose that saturates a face, whereas the calculation is for its best site. The 12 chances that H₂ or CH₄ reacts at a collision with a metal were 1.6 decades off, too high in 12, which passes (rev-vdW-DF2 was 1.0 decades off, too high in 10, and passes). The 43 full layers' densities were 27% off, which misses. On metals the outcome was right for 42 of 43 molecules that react on heating, and 18 of 27 that leave whole, which misses. Another 5 of its slowest cases hadn't ended. No rate was checked for a precursor of Mo, Ru or Hf, on a native oxide, or for any precursor on a layer. The agreement is also counted without RPBE, for lack of a dispersion term. These are calculated steps on ideal slabs, and no forecast of whether or where a film grows, even where the methods agree. A rule that we built on such steps called 22 of 50 published cases of selective deposition rightly (44%), where always saying “no selectivity” gets 25."], "members": [{"member": "BuSH [butanethiol]", "note": "BuSH → C₄H₉S* + ½ H₂ (scission of its S–H bond on the face's metal atoms), up to 5.0 per nm².", "r²SCAN+rVV10": -1.79, "rev-vdW-DF2": -1.67, "optB88-vdW": -1.75, "RPBE": -0.28}, {"member": "SiMe₃(NMe₂) [(dimethylamino)trimethylsilane]", "note": "SiMe₃(NMe₂) → SiC₃H₉* + C₂H₆N*, up to 1.1 per nm². Its own record lists a doubt.", "r²SCAN+rVV10": -2.17, "rev-vdW-DF2": -1.93, "optB88-vdW": -2.1, "RPBE": -0.03}, {"member": "aniline", "note": "aniline → C₆H₆N* + ½ H₂ (scission of its N–H bond at the face's O), up to 3.9 per nm².", "r²SCAN+rVV10": -1.24, "rev-vdW-DF2": -1.1, "optB88-vdW": -1.26, "RPBE": 0.39}], "agreement": {"margin": 0.03, "all methods but RPBE": {"on_each_member's_sign": {"agree": 3, "disagree": 0}, "on_each_pair's_order": {"agree": 3, "disagree": 0}}, "all methods": {"on_each_member's_sign": {"agree": 1, "disagree": 1, "too_close_to_tell": 1}, "on_each_pair's_order": {"agree": 2, "disagree": 1}}, "rev-vdW-DF2 against r²SCAN+rVV10": {"on_each_member's_sign": {"agree": 3, "disagree": 0}, "on_each_pair's_order": {"agree": 3, "disagree": 0}, "mean_difference": 0.167, "mean_absolute_difference_as_percent_of_the_mean_size": 9.6, "mean_absolute_difference_in_changes_between_members_as_percent_of_their_mean_size": 12.9}, "optB88-vdW against r²SCAN+rVV10": {"on_each_member's_sign": {"agree": 3, "disagree": 0}, "on_each_pair's_order": {"agree": 3, "disagree": 0}, "mean_difference": 0.03, "mean_absolute_difference_as_percent_of_the_mean_size": 2.5, "mean_absolute_difference_in_changes_between_members_as_percent_of_their_mean_size": 9.7}, "RPBE against r²SCAN+rVV10": {"on_each_member's_sign": {"agree": 1, "disagree": 1, "too_close_to_tell": 1}, "on_each_pair's_order": {"agree": 2, "disagree": 1}, "mean_difference": 1.76, "mean_absolute_difference_as_percent_of_the_mean_size": 101.5, "mean_absolute_difference_in_changes_between_members_as_percent_of_their_mean_size": 67.7}}}]}